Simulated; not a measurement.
{"material": "amorphous SiO₂/largely crystalline HfO₂ with an oxide layer of 50% Na and 50% Tc, at 10.9×10¹⁴ cations/cm²", "family": "thinner and thicker dipole layers between amorphous silica and largely crystalline hafnia", "design": {"dopant": "Na", "codopant": "Tc", "share": 50, "cations": 12}, "added_cations_1e14_per_cm2": {"Na": 5.44, "Tc": 5.44}, "method": "Learned potentials made this structure. NEP89 quenched the two films, and PET-MAD relaxed them, and then, with every mass set to 25 u, melted the middle of the stack at 5000 K, held it at 3200 K for 4.5 ps, cooled it to 1400 K in 9 ps and then to 100 K, and relaxed it. r²SCAN at 500 eV (PAW, Γ point, dipole correction) then relaxed it for up to 12 steps, towards 0.12 eV/Å. Atoms tagged 0 stayed where the potentials put them, and those tagged 2 moved as one body. The undoped stacks' and crystalline oxides' values were calculated beforehand in the DFT code, with the same PAW files. A threshold shift is the vacuum step of a blank, which is the same stack with a layer of HfO₂, less this stack's. In trials with Tc alone, at eight cations a cell, no chain of bonds joined the silica to the hafnia in 8 of 11 cells. The shift of such a cell is that of two separate faces with the oxide between them, and not of a bonded gate stack. The blank's layer has as many cations as this one. What HSE06 adds to the blank is taken from a blank with eight. No cell was tested for whether bonds still join the silica to the hafnia.", "check_against_measurements": "At this dose the method failed its check. With La, Al and Y, mean shifts from the blank were 0.37 V off, where predicting no shift gives 0.29, though the three came out in the measured order. From the stack with no layer, which wasn't the check's zero, they were 0.20 V off. The measured values were interpolated or scaled from other doses, and the other elements and quantities are unchecked at this one. No measured shift was compared for Na. No measured shift was compared for Tc.", "limits": "There is no silicon channel, gate metal or fixed charge, and the layer was put at the interface by hand. The potentials have no explicit long-range electrostatics. PET-MAD's energies favour large dipoles more than r²SCAN's do, so it probably exaggerates differences between layers. The slab's free faces can set its gap. The melt's height is fixed by an assumed volume for each oxide, which the added thickness mostly repeats.", "note": "This is one small glass. Its step scatters from glass to glass by 0.6 to 1.2 V, depending on the layer, so only the mean of many is a prediction. A state's shares are as the DFT code divides it among the atoms, and another division would give other shares.", "zero_of_the_shifts": "The blank only adds HfO₂ to HfO₂, which should shift nothing, yet its vacuum step lies 0.41 ± 0.05 V from that of the stack with no layer, for an unknown cause. So the zero of these shifts is unsure by about that much, and those from the blank were mostly more negative than the measured ones.", "r2SCAN": {"vacuum_step_hafnia_less_silica_eV": -0.335, "slab_gap_eV": 2.0, "highest_filled_state_shares": {"O": 0.95, "Si": 0.0, "Hf": 0.05, "Tc": 0.0, "Na": 0.0}, "lowest_empty_state_shares": {"O": 0.48, "Si": 0.0, "Hf": 0.01, "Tc": 0.5, "Na": 0.01}, "threshold_shift_V": -1.413, "largest_force_left_eV_per_angstrom": 0.405, "dopants": {"Na": {"effective_coordination_number": 4.48, "oxygen_bond_angstrom": 2.409, "share_of_its_oxygens_on_Si": 0.0, "share_of_its_oxygens_on_Hf": 0.42}, "Tc": {"effective_coordination_number": 3.97, "oxygen_bond_angstrom": 1.716, "share_of_its_oxygens_on_Si": 0.0, "share_of_its_oxygens_on_Hf": 0.21}}, "Si_O_Si_bridges": 48, "oxygens_on_one_Si": 0, "O_O_bonds": 0}, "structure_from_the_learned_potentials": {"cell_angstrom": [10.5, 10.5, 32.0], "elements": "O Si O O O Si Si Si Si O O Si O O O O Si O O O O O O Si O Si O O O O O Si O O O O Si O O Si O O Si O Si Si O O O Si Si Si Si O Si Si O Si O O O Si Si O O O O O O O O O O Hf O O O Hf Hf Hf O O O Hf O O O O Hf Hf Hf Hf O Hf Hf O O O O O Hf Hf O O O Hf Hf Hf O O O O O O O Hf O O O O O O O Hf O O Hf Hf Hf O O Hf O O O O Hf O O O O O O Hf O O Tc O O O O O Na O Na O Na O Tc O O O O Na Tc Tc Tc O O O Tc O O O O O Na O O Na", "tags": "100111011111110000011000110101110111101010111000010100011101000001110001222211122121211111112122112221212221222211121112211212122111221122112212111111111111111111111111111111111111", "positions_angstrom": [[4.936, 10.182, 11.775], [4.524, 10.298, 5.76], [1.972, 4.996, 6.306], [3.273, 10.439, 9.817], [2.174, 4.971, 10.636], [3.98, 2.715, 11.949], [3.104, 3.962, 6.877], [10.153, 6.49, 12.134], [5.886, 9.103, 11.017], [0.898, 8.65, 10.135], [8.691, 6.174, 12.764], [0.729, 9.112, 11.686], [3.102, 1.389, 12.193], [7.193, 2.844, 10.23], [4.598, 0.019, 7.398], [3.506, 0.895, 5.097], [0.924, 6.164, 6.772], [7.426, 4.479, 6.154], [9.435, 8.549, 8.47], [0.747, 5.386, 12.677], [7.468, 9.261, 11.296], [1.912, 10.171, 6.702], [0.801, 6.593, 8.341], [9.848, 1.529, 6.105], [0.267, 7.892, 12.64], [7.486, 5.263, 12.195], [3.828, 8.836, 5.536], [7.875, 1.175, 12.076], [4.62, 3.964, 6.21], [3.134, 3.837, 12.782], [4.677, 5.536, 10.488], [10.48, 7.583, 9.32], [3.237, 8.404, 8.055], [5.529, 2.523, 12.354], [6.011, 5.621, 12.833], [3.346, 6.349, 12.596], [3.373, 10.479, 11.447], [7.57, 10.186, 7.354], [7.809, 3.738, 12.614], [2.565, 8.672, 6.581], [10.03, 10.201, 11.831], [9.697, 3.078, 6.511], [7.07, 2.53, 11.825], [5.412, 7.737, 11.654], [4.825, 6.306, 11.912], [2.15, 1.126, 5.98], [9.974, 0.565, 7.418], [9.91, 5.659, 6.388], [6.497, 2.114, 6.741], [3.547, 4.538, 9.887], [7.138, 0.727, 6.17], [8.549, 10.486, 11.232], [8.919, 4.444, 6.859], [8.658, 4.427, 8.478], [4.135, 9.626, 8.683], [7.335, 4.24, 9.41], [5.49, 9.12, 9.44], [2.284, 5.142, 12.251], [6.092, 4.233, 8.356], [2.207, 9.585, 12.129], [2.488, 2.455, 6.876], [8.942, 10.105, 8.236], [6.124, 3.7, 6.812], [1.508, 7.546, 6.098], [8.492, 1.073, 5.325], [7.373, 5.383, 10.571], [8.728, 0.322, 9.666], [9.912, 6.617, 10.517], [3.309, 4.565, 8.342], [6.03, 0.002, 5.224], [0.724, 1.404, 5.248], [3.945, 3.043, 10.364], [3.546, 2.645, 25.085], [5.296, 3.762, 25.366], [0.05, 5.172, 24.884], [5.29, 5.133, 26.835], [1.809, 4.021, 23.207], [7.056, 0.18, 22.746], [7.036, 5.428, 22.748], [7.049, 1.179, 26.476], [7.047, 10.422, 24.894], [5.283, 4.019, 23.21], [1.795, 10.383, 26.848], [5.331, 2.76, 21.568], [7.044, 7.896, 25.077], [5.318, 9.284, 23.273], [1.814, 6.553, 22.951], [0.139, 4.083, 21.202], [1.796, 8.052, 21.537], [3.551, 0.186, 22.782], [0.062, 5.44, 22.707], [1.793, 2.749, 21.568], [3.535, 5.173, 24.884], [8.787, 2.785, 21.506], [8.8, 3.761, 25.369], [8.793, 5.136, 26.836], [8.822, 4.028, 23.161], [7.004, 4.059, 21.269], [8.802, 10.383, 26.846], [5.297, 10.384, 26.849], [5.294, 9.014, 25.376], [3.537, 5.415, 22.744], [3.544, 10.421, 24.892], [3.596, 9.288, 21.357], [0.049, 2.646, 25.087], [3.54, 6.424, 26.47], [1.797, 3.763, 25.373], [0.016, 0.192, 22.771], [0.048, 10.423, 24.888], [0.043, 7.897, 25.08], [5.3, 2.326, 26.895], [1.789, 7.576, 26.899], [1.77, 9.273, 23.199], [6.953, 6.842, 21.217], [5.32, 1.302, 23.005], [3.548, 1.176, 26.476], [3.567, 1.576, 21.225], [8.793, 6.543, 22.942], [6.944, 9.329, 21.228], [1.799, 2.326, 26.903], [5.295, 7.573, 26.898], [6.021, 9.963, 17.156], [1.79, 1.298, 23.001], [7.042, 6.426, 26.465], [3.611, 6.821, 21.143], [7.039, 5.172, 24.88], [5.276, 8.013, 21.699], [8.795, 9.014, 25.372], [0.049, 1.175, 26.476], [8.779, 1.32, 22.978], [5.957, 8.444, 14.785], [8.78, 7.997, 21.504], [7.051, 2.647, 25.082], [8.79, 7.576, 26.896], [2.283, 3.755, 15.396], [3.564, 4.075, 21.233], [1.793, 9.014, 25.373], [3.542, 7.897, 25.086], [10.486, 9.346, 21.282], [3.508, 1.982, 17.099], [1.793, 5.134, 26.846], [8.798, 2.326, 26.902], [0.054, 6.864, 21.169], [0.043, 6.428, 26.469], [9.263, 5.53, 18.231], [5.057, 4.102, 15.87], [3.482, 4.663, 16.211], [3.989, 7.539, 18.18], [3.177, 4.645, 17.928], [3.51, 6.269, 15.637], [0.041, 1.574, 21.19], [10.112, 2.68, 16.846], [6.021, 6.282, 15.271], [8.89, 3.009, 19.348], [0.797, 4.653, 18.787], [8.747, 9.265, 23.182], [4.692, 5.465, 19.415], [2.305, 9.296, 16.73], [8.788, 2.205, 17.801], [8.884, 0.515, 18.157], [1.715, 8.632, 19.408], [4.656, 0.418, 14.871], [7.316, 2.557, 17.059], [2.672, 1.432, 14.925], [2.39, 8.054, 17.888], [6.02, 10.036, 15.433], [3.587, 1.823, 18.785], [6.595, 6.261, 18.194], [7.055, 1.554, 21.135], [1.982, 2.378, 19.336], [8.2, 6.847, 18.067], [5.27, 6.549, 23.09], [8.593, 8.065, 19.283], [3.807, 0.164, 18.966], [1.396, 6.738, 17.452], [8.355, 7.471, 16.502], [6.797, 10.412, 19.222], [7.438, 0.295, 14.911], [5.027, 2.679, 19.318], [0.325, 0.041, 19.395]]}, "structure_after_r2SCAN": {"cell_angstrom": [10.5, 10.5, 32.0], "elements": "O Si O O O Si Si Si Si O O Si O O O O Si O O O O O O Si O Si O O O O O Si O O O O Si O O Si O O Si O Si Si O O O Si Si Si Si O Si Si O Si O O O Si Si O O O O O O O O O O Hf O O O Hf Hf Hf O O O Hf O O O O Hf Hf Hf Hf O Hf Hf O O O O O Hf Hf O O O Hf Hf Hf O O O O O O O Hf O O O O O O O Hf O O Hf Hf Hf O O Hf O O O O Hf O O O O O O Hf O O Tc O O O O O Na O Na O Na O Tc O O O O Na Tc Tc Tc O O O Tc O O O O O Na O O Na", "tags": "100111011111110000011000110101110111101010111000010100011101000001110001222211122121211111112122112221212221222211121112211212122111221122112212111111111111111111111111111111111111", "positions_angstrom": [[4.907, 10.199, 11.749], [4.524, 10.298, 5.76], [1.972, 4.996, 6.306], [3.252, 10.44, 9.787], [2.174, 4.956, 10.66], [3.998, 2.752, 11.967], [3.104, 3.962, 6.877], [10.12, 6.487, 12.129], [5.871, 9.113, 11.026], [0.912, 8.637, 10.126], [8.644, 6.205, 12.741], [0.722, 9.104, 11.668], [3.067, 1.454, 12.055], [7.184, 2.84, 10.242], [4.598, 0.019, 7.398], [3.506, 0.895, 5.097], [0.924, 6.164, 6.772], [7.426, 4.479, 6.154], [9.435, 8.549, 8.47], [0.7, 5.37, 12.642], [7.454, 9.293, 11.257], [1.912, 10.171, 6.702], [0.801, 6.593, 8.341], [9.848, 1.529, 6.105], [0.272, 7.884, 12.627], [7.445, 5.268, 12.197], [3.828, 8.836, 5.536], [7.899, 1.19, 12.086], [4.62, 3.964, 6.21], [3.153, 3.866, 12.814], [4.616, 5.729, 10.41], [10.476, 7.58, 9.319], [3.237, 8.404, 8.055], [5.534, 2.482, 12.399], [5.929, 5.535, 12.765], [3.311, 6.381, 12.582], [3.351, 10.519, 11.416], [7.57, 10.186, 7.354], [7.805, 3.748, 12.617], [2.565, 8.672, 6.581], [10.014, 10.179, 11.817], [9.697, 3.078, 6.511], [7.065, 2.533, 11.844], [5.462, 7.769, 11.748], [4.794, 6.353, 11.904], [2.15, 1.126, 5.98], [9.974, 0.565, 7.418], [9.91, 5.659, 6.388], [6.497, 2.114, 6.741], [3.561, 4.614, 9.89], [7.138, 0.727, 6.17], [8.541, 10.5, 11.222], [8.919, 4.444, 6.859], [8.658, 4.427, 8.478], [4.135, 9.626, 8.683], [7.332, 4.233, 9.414], [5.466, 9.089, 9.45], [2.264, 5.147, 12.281], [6.092, 4.233, 8.356], [2.179, 9.633, 12.126], [2.488, 2.455, 6.876], [8.942, 10.105, 8.236], [6.124, 3.7, 6.812], [1.508, 7.546, 6.098], [8.492, 1.073, 5.325], [7.356, 5.379, 10.564], [8.738, 0.338, 9.657], [9.888, 6.634, 10.51], [3.309, 4.565, 8.342], [6.03, 0.002, 5.224], [0.724, 1.404, 5.248], [4.076, 3.172, 10.404], [2.64, 1.778, 24.85], [4.391, 2.895, 25.132], [-0.856, 4.305, 24.65], [4.384, 4.266, 26.601], [0.898, 3.153, 22.964], [6.149, -0.695, 22.523], [6.14, 4.562, 22.518], [6.143, 0.312, 26.241], [6.141, 9.556, 24.659], [4.359, 3.157, 22.97], [0.89, 9.516, 26.613], [4.437, 1.885, 21.345], [6.138, 7.029, 24.842], [4.414, 8.413, 23.027], [0.918, 5.686, 22.701], [-0.772, 3.202, 20.951], [0.898, 7.169, 21.298], [2.652, -0.698, 22.547], [-0.84, 4.561, 22.47], [0.884, 1.865, 21.336], [2.629, 4.306, 24.65], [7.88, 1.902, 21.298], [7.894, 2.894, 25.135], [7.887, 4.269, 26.602], [7.934, 3.164, 22.931], [6.109, 3.174, 21.071], [7.896, 9.516, 26.611], [4.391, 9.517, 26.615], [4.388, 8.147, 25.142], [2.634, 4.537, 22.497], [2.638, 9.554, 24.658], [2.684, 8.4, 21.13], [-0.857, 1.779, 24.852], [2.634, 5.557, 26.235], [0.891, 2.896, 25.138], [-0.886, -0.689, 22.536], [-0.858, 9.557, 24.654], [-0.863, 7.031, 24.845], [4.394, 1.459, 26.661], [0.883, 6.709, 26.665], [0.862, 8.399, 22.96], [6.081, 5.963, 20.992], [4.416, 0.435, 22.779], [2.642, 0.31, 26.241], [2.68, 0.679, 20.977], [7.902, 5.676, 22.723], [6.055, 8.451, 21.008], [0.894, 1.459, 26.668], [4.389, 6.707, 26.663], [5.418, 9.355, 16.949], [0.891, 0.425, 22.758], [6.136, 5.56, 26.231], [2.713, 5.929, 20.87], [6.134, 4.305, 24.646], [4.382, 7.132, 21.456], [7.889, 8.147, 25.138], [-0.857, 0.308, 26.242], [7.873, 0.45, 22.762], [4.998, 7.686, 14.741], [7.886, 7.122, 21.29], [6.145, 1.78, 24.848], [7.884, 6.709, 26.662], [1.494, 2.473, 14.941], [2.634, 3.19, 20.987], [0.887, 8.147, 25.138], [2.636, 7.03, 24.851], [9.605, 8.47, 21.032], [2.645, 1.086, 16.952], [0.888, 4.267, 26.612], [7.892, 1.46, 26.668], [-0.853, 5.974, 20.92], [-0.863, 5.561, 26.235], [8.201, 4.706, 18.033], [4.045, 3.397, 15.844], [2.353, 3.66, 15.821], [2.882, 6.594, 17.505], [1.813, 3.792, 17.47], [2.156, 5.178, 15.058], [-0.881, 0.693, 20.959], [9.523, 2.158, 16.902], [4.82, 5.607, 15.452], [7.821, 2.143, 19.121], [-0.269, 3.814, 18.591], [7.86, 8.396, 22.945], [3.49, 4.56, 19.025], [1.269, 8.715, 16.494], [8.082, 1.494, 17.525], [8.252, -0.215, 17.737], [0.86, 7.726, 19.132], [4.041, -0.202, 14.68], [6.776, 1.836, 16.523], [1.843, 0.139, 14.978], [1.33, 7.318, 17.486], [5.324, 9.301, 15.228], [2.723, 0.863, 18.628], [5.574, 5.619, 17.971], [6.156, 0.669, 20.914], [1.084, 1.367, 19.13], [7.226, 6.084, 17.84], [4.362, 5.685, 22.842], [7.657, 7.294, 19.047], [3.01, -0.791, 18.764], [0.191, 6.181, 16.958], [7.428, 6.69, 16.282], [6.204, 9.605, 19.04], [6.78, -0.682, 14.54], [4.113, 1.828, 19.117], [-0.493, -0.769, 19.169]]}, "run_times": ["melt and quench of 2 cells with the learned potential PET-MAD, 64 runs (180 atoms): 3,535 to 6,091 s each on 4 vCPUs (AMD EPYC).", "r²SCAN relaxation, 128 runs (180 atoms): 208 to 1,401 s each on 16 vCPUs (AMD EPYC, Intel Xeon).", "HSE06 single point (180 atoms): 2,008 s on 16 vCPUs (AMD EPYC)."]}